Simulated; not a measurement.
{"formula": "SrSiF6", "space_group": "Fm-3m", "property": "spin–orbit splittings at the band edges", "method": {"name": "r²SCAN with spin–orbit coupling", "program": "dft", "known_error": "In our tests on 11 semiconductors with no atom heavier than tellurium, r²SCAN's split-off energies were typically 5% under the measured ones (in Carrier and Wei, arXiv:cond-mat/0403409), while its gaps are usually too narrow, and its spin splittings have had only one test against measurement (Sakano et al., arXiv:1205.3005)."}, "notes": ["The bands, and so the gap, were made self-consistent with spin–orbit coupling, with no atom moved.", "The crystal has an inversion, which with time reversal keeps every level twofold, so no band's spins are split.", "The remaining notes are on the crystal's structure and ground state.", "The gap of a halide in r²SCAN is typically 25 to 35% too narrow, by our tests."], "values": {"r²SCAN_gap_without_the_coupling_eV": 7.97, "r²SCAN_gap_with_the_coupling_eV": 7.96, "valence_top_at": "Γ", "conduction_bottom_at": "Γ", "valence_split_off_energy_eV": 0.033, "valence_spin_splitting_meV": 0, "valence_spin_splitting_coefficient_α_eV_Å": 0, "conduction_spin_splitting_meV": 0, "conduction_spin_splitting_coefficient_α_eV_Å": 0}, "structure": {"cell": {"a": 8.198}, "sites": [["Sr", "4a", 0, 0, 0], ["Si", "4b", 0.5, 0.5, 0.5], ["F", "24e", 0.2936, 0, 0]], "relaxed_in": "r²SCAN", "starting_structure": "a calculated one from the Open Quantum Materials Database"}, "ground_state": {"method": "r²SCAN", "program": "dft", "energy_above_hull_meV_per_atom": 42, "magnetic_order": "none"}, "notes_on_the_results": {"notes": ["Without the coupling, the valence edge at Γ is a threefold level. With it, the edge there is fourfold, counting spins, and a twofold level lies 33 meV lower, which is the split-off energy.", "Without the coupling, the conduction edge isn't a threefold level that lies clear of the other bands, so it gets no split-off energy.", "The remaining notes are on the crystal's structure and ground state.", "The crystal lies 42 meV per atom above another structure of this formula, one built by analogy with a form of BaSiF₆, in space group R-3m."]}, "run_times": {"this_property": ["r²SCAN+SOC single point with band energies (8 atoms, 4×4×4 k-mesh, with a search for the band edges over many further k-points): 5 s on 16 vCPUs (AMD EPYC)."]}}